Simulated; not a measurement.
{"formula": "Ni12ZnSn3", "space_group": "P4/mmm", "property": "electric field gradients and quadrupole couplings", "method": {"name": "r²SCAN", "program": "our DFT code", "known_error": "In our tests on 74 crystals, none a known magnet or with a U, 83 quadrupole couplings lay typically 10% from the measured ones, but small ones can be far off, and in four salts with nearly degenerate d orbitals Fe's Mössbauer splittings were mostly 1.6 to 3 times too large."}, "notes": ["The gradients are for atoms at rest. Vzz is the tensor's principal value of largest size. A coupling is the size of eQVzz/h, for the isotope's tabulated quadrupole moment Q (Stone, IAEA, INDC(NDS)-0833, 2021). A site's number counts its element's sites in the structure's order.", "Spin–orbit coupling is left out, which can move the gradients at and beside Sn. In our tests it moved some heavy elements' by next to nothing, and Bi's in Bi₂Se₃ by over half.", "The gradients are those of the magnetic state, whose order, uneven filling of the orbitals or slight distortion can give a site a gradient or an asymmetry that the structure's symmetry forbids. Where it makes a site's atoms differ, the largest is given. An NQR line leaves out the hyperfine field of that order, which would split it.", "The remaining notes are on the crystal's structure and ground state.", "r²SCAN can give a metal moments that are too large, or that the real one lacks, and can choose the wrong order."], "caution": "Some of these results are doubtful; see the notes after them.", "values": {"sites": {"Ni1": {"Vzz_1e21_V_per_m2": 0.99, "asymmetry": 0.0, "isotope": "61Ni", "quadrupole_coupling_size_MHz": 3.89, "highest_NQR_line_MHz": 1.94}, "Ni2": {"Vzz_1e21_V_per_m2": -3.93, "asymmetry": 0.0, "isotope": "61Ni", "quadrupole_coupling_size_MHz": 15.4, "highest_NQR_line_MHz": 7.7}, "Ni3": {"Vzz_1e21_V_per_m2": -3.44, "asymmetry": 0.0, "isotope": "61Ni", "quadrupole_coupling_size_MHz": 13.5, "highest_NQR_line_MHz": 6.73}, "Ni4": {"Vzz_1e21_V_per_m2": -1.32, "asymmetry": 0.48, "isotope": "61Ni", "quadrupole_coupling_size_MHz": 5.16, "highest_NQR_line_MHz": 2.68}, "Ni5": {"Vzz_1e21_V_per_m2": -3.77, "asymmetry": 0.08, "isotope": "61Ni", "quadrupole_coupling_size_MHz": 14.8, "highest_NQR_line_MHz": 7.39}, "Zn": {"Vzz_1e21_V_per_m2": 0.93, "asymmetry": 0.0, "Vzz_axis": "along c", "isotope": "67Zn", "quadrupole_coupling_size_MHz": 2.74, "highest_NQR_line_MHz": 0.823}, "Sn1": {"Vzz_1e21_V_per_m2": 0.11, "asymmetry": 0.0}, "Sn2": {"Vzz_1e21_V_per_m2": 0.65, "asymmetry": 0.0}}}, "structure": {"cell": {"a": 3.668, "c": 14.48}, "sites": [["Ni", "1a", 0, 0, 0], ["Ni", "1b", 0, 0, 0.5], ["Ni", "2g", 0, 0, 0.2455], ["Ni", "4i", 0, 0.5, 0.1149], ["Ni", "4i", 0, 0.5, 0.3716], ["Zn", "1c", 0.5, 0.5, 0], ["Sn", "1d", 0.5, 0.5, 0.5], ["Sn", "2h", 0.5, 0.5, 0.2423]], "relaxed_in": "r²SCAN", "starting_structure": "a calculated one, made by putting other elements into a structure from the Materials Project or the Crystallography Open Database and relaxing it with the learned potential PET-OMat"}, "ground_state": {"method": "r²SCAN", "program": "our DFT code", "energy_above_hull_meV_per_atom": 16, "magnetic_order": "ferromagnetic", "kind_of_order_is_decided_in_this_method": false}, "notes_on_the_results": {"notes": ["The gradient at Ni1, Ni2, Ni3, Ni4 and Ni5 is less sure than the known error says. In our repeats of gradients over 0.3 × 10²¹ V/m² that passed our other checks, our DFT code's and VASP's sizes differed by over a quarter at 17 of 48 sites of Ni and 12 of 44 of Ir, against 4% of all others.", "At Ni1, Ni2, Ni3, Ni4, Ni5, Sn1 and Sn2, a coarser mesh of k-points may change the gradient by up to a quarter, or by 0.04 × 10²¹ V/m² where it is small.", "The remaining notes are on the crystal's structure and ground state.", "The magnetic order is undecided, since the lowest states are too close to rank with confidence."]}, "run_times": {"this_property": ["Our DFT code, r²SCAN single point with electric field gradients, 2 runs (16 atoms, spin-polarised): 42 s (484 k-points) and 2.1 min (972 k-points) on 16 vCPUs."]}}